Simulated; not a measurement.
{"material": "amorphous SiO₂/largely crystalline HfO₂ with an oxide layer of 75% Ga and 25% Sm", "family": "dipole layers between amorphous silica and largely crystalline hafnia", "design": {"dopant": "Ga", "codopant": "Sm", "share": 25}, "added_cations_1e14_per_cm2": {"Ga": 5.44, "Sm": 1.81}, "method": "Learned potentials made this structure. NEP89 quenched the two films, and PET-MAD relaxed them, and then, with every mass set to 25 u, melted the middle of the stack at 5000 K, held it at 3200 K for 4.5 ps, cooled it to 1400 K in 9 ps and then to 100 K, and relaxed it. r²SCAN in our DFT code at 500 eV (PAW, Γ point, dipole correction) then relaxed it for up to 12 steps, towards 0.12 eV/Å. Atoms tagged 0 stayed where the potentials put them, and those tagged 2 moved as one body. The undoped stacks' and crystalline oxides' values were calculated beforehand in our DFT code, with the same PAW files. A threshold shift is the vacuum step of a blank, which is the same stack with a layer of HfO₂, less this stack's. The learned potential is poor for open 4f shells, so it melted Y in place of Sm, and only the DFT relaxation tells the two apart. There Sm is trivalent, with its 4f electrons held in the core, so their levels are left out of the gap.", "check_against_measurements": "This method missed its check: for six elements, differences between mean shifts were 0.32 V off, where 0.25 was allowed and predicting no change gives 0.44. That supports a large change's direction, and not its size. The other quantities are unchecked. No measured shift was compared for Ga. No measured shift was compared for Sm.", "limits": "There is no silicon channel, gate metal or fixed charge, and the layer was put at the interface by hand. The potentials have no explicit long-range electrostatics. PET-MAD's energies favour large dipoles more than r²SCAN's do, so it probably exaggerates differences between layers. The slab's free faces can set its gap. The melt's height is fixed by an assumed volume for each oxide, which the added thickness mostly repeats.", "note": "This is one small glass. Its step scatters from glass to glass by 0.6 to 1.2 V, depending on the layer, so only the mean of many is a prediction. A state's shares are as our DFT code divides it among the atoms, and another division would give other shares.", "caution": "Some of these results are doubtful; see the notes after them.", "zero_of_the_shifts": "The blank only adds HfO₂ to HfO₂, which should shift nothing, yet its vacuum step lies 0.26 ± 0.05 V from that of the stack with no layer, for an unknown cause. So the zero of these shifts is unsure by about that much, and those from the blank were mostly more negative than the measured ones. This layer's mean shift is negative from the blank and positive from the stack with no layer, so the calculation doesn't show which way it moves a threshold.", "threshold_shift_of_all_cells_V": {"mean": -0.118, "standard_error": 0.086, "cells": 127, "mean_from_the_stack_with_no_layer": 0.145}, "r2SCAN": {"vacuum_step_hafnia_less_silica_eV": -0.506, "slab_gap_eV": 2.574, "highest_filled_state_shares": {"O": 0.46, "Si": 0.0, "Hf": 0.07, "Ga": 0.47, "Sm": 0.0}, "lowest_empty_state_shares": {"O": 0.55, "Si": 0.02, "Hf": 0.19, "Ga": 0.2, "Sm": 0.04}, "threshold_shift_V": -0.493, "largest_force_left_eV_per_angstrom": 1.025, "dopants": {"Ga": {"effective_coordination_number": 4.05, "oxygen_bond_angstrom": 1.963, "share_of_its_oxygens_on_Si": 0.19, "share_of_its_oxygens_on_Hf": 0.76}, "Sm": {"effective_coordination_number": 4.91, "oxygen_bond_angstrom": 2.308, "share_of_its_oxygens_on_Si": 0.5, "share_of_its_oxygens_on_Hf": 0.5}}, "Si_O_Si_bridges": 43, "oxygens_on_one_Si": 10, "O_O_bonds": 1}, "structure_from_the_learned_potentials": {"cell_angstrom": [10.5, 10.5, 29.0], "elements": "O O Si Si Si Si O Si O O O Si O O O O O O O O Si Si Si Si O O O O O O O Si O O O O O O Si O Si O O O Si Si Si Si O O Si Si Si O O O Si O O O O O O Si Si Si O O O O O O Hf O O O Hf O Hf O O Hf Hf O Hf O O O O Hf O Hf Hf O O O O O O O O O O O O O O O O Hf O O Hf Hf O Hf O O O O Hf Hf Hf O Hf Hf Hf Hf O O O O O O Hf O O O O Hf Hf O O Hf O Ga O O Sm O O Sm Ga O Ga O O O O O O Ga Ga Ga", "tags": "01000011111001110101001001000010001001101101101111101111101100010011000011211122222122212221112211222121211111121222211212121221121122211211212111111111111111111111", "positions_angstrom": [[1.488, 1.186, 7.078], [3.737, 1.334, 10.286], [5.208, 3.607, 6.422], [2.001, 6.512, 8.643], [0.108, 1.765, 7.772], [2.524, 10.424, 6.852], [0.533, 3.612, 11.195], [8.49, 0.845, 12.332], [4.624, 2.515, 12.415], [3.904, 0.027, 12.729], [8.584, 10.324, 13.657], [10.142, 4.735, 8.072], [2.964, 9.984, 8.37], [9.31, 8.451, 10.712], [4.62, 9.536, 10.34], [8.1, 6.894, 12.651], [0.076, 7.246, 5.278], [2.101, 1.873, 12.351], [6.92, 10.474, 6.29], [6.117, 9.065, 12.972], [5.449, 0.636, 6.624], [6.545, 5.991, 6.563], [5.134, 3.914, 11.86], [3.738, 6.014, 6.287], [5.057, 3.62, 8.038], [5.954, 3.785, 10.443], [7.717, 6.801, 5.807], [5.443, 2.107, 5.945], [2.614, 6.814, 5.454], [1.752, 9.341, 5.92], [2.457, 6.836, 10.204], [5.653, 4.68, 9.101], [9.348, 0.839, 7.263], [1.266, 7.563, 7.646], [6.756, 8.337, 10.554], [9.539, 5.99, 7.251], [3.376, 6.123, 7.872], [4.591, 7.442, 11.866], [9.761, 4.564, 10.904], [9.103, 8.836, 6.393], [5.496, 8.803, 11.467], [1.192, 1.314, 10.038], [10.342, 3.314, 7.292], [10.015, 1.34, 12.166], [7.737, 3.63, 13.153], [9.23, 7.217, 6.207], [3.59, 1.374, 11.918], [0.725, 7.831, 14.43], [4.799, 5.852, 9.814], [9.214, 4.418, 9.377], [0.781, 2.053, 11.457], [4.172, 0.146, 9.249], [3.81, 6.308, 10.946], [8.614, 4.113, 11.915], [10.192, 6.075, 11.195], [6.736, 7.935, 15.376], [9.444, 7.324, 11.903], [7.96, 9.428, 8.487], [10.388, 1.457, 9.376], [7.928, 0.152, 10.983], [6.523, 4.466, 5.996], [3.907, 4.44, 5.859], [3.986, 0.092, 6.104], [8.023, 9.241, 10.11], [1.427, 7.761, 6.03], [8.323, 10.082, 7.061], [6.267, 4.419, 12.954], [3.888, 4.992, 11.942], [5.176, 6.732, 6.096], [1.083, 5.178, 8.682], [6.45, 5.825, 8.214], [5.37, 0.556, 8.243], [7.64, 2.143, 19.641], [5.544, 6.114, 17.812], [7.473, 4.292, 21.9], [8.758, 9.571, 16.111], [4.978, 7.638, 16.342], [7.068, 0.848, 18.095], [7.474, 8.072, 23.279], [0.478, 6.826, 21.697], [3.974, 4.297, 21.909], [5.724, 5.408, 22.183], [3.972, 8.075, 23.284], [9.654, 2.799, 19.142], [5.724, 0.164, 22.191], [0.474, 4.296, 21.909], [9.223, 1.527, 23.671], [7.509, 3.957, 18.596], [2.223, 1.531, 23.679], [3.973, 2.827, 23.303], [5.724, 1.529, 23.669], [4.622, 4.525, 16.667], [0.394, 4.378, 19.321], [2.287, 0.292, 20.085], [2.224, 9.224, 23.715], [2.224, 3.976, 23.722], [5.688, 5.678, 20.159], [9.135, 0.462, 20.029], [9.22, 3.972, 23.721], [0.476, 9.55, 21.899], [3.966, 1.578, 21.716], [10.421, 7.053, 15.726], [2.222, 6.781, 23.662], [5.69, 10.183, 20.142], [7.472, 1.574, 21.714], [9.323, 5.492, 20.023], [3.892, 8.657, 15.156], [5.761, 2.622, 20.028], [0.332, 4.582, 17.306], [3.869, 2.516, 19.735], [1.958, 5.684, 19.955], [3.962, 6.826, 21.698], [1.66, 5.795, 16.176], [0.476, 8.074, 23.284], [5.726, 9.22, 23.711], [2.224, 0.17, 22.196], [7.474, 9.546, 21.892], [8.358, 6.049, 17.275], [7.748, 8.082, 18.699], [3.972, 9.551, 21.899], [0.466, 1.226, 19.541], [0.473, 2.827, 23.303], [3.897, 9.793, 19.374], [9.225, 6.777, 23.651], [9.196, 7.89, 17.185], [9.224, 5.407, 22.183], [2.223, 5.414, 22.188], [3.958, 6.183, 19.291], [5.127, 8.983, 17.934], [5.727, 3.973, 23.721], [5.83, 3.018, 16.485], [4.989, 5.853, 15.24], [5.722, 6.78, 23.649], [0.475, 1.579, 21.716], [7.474, 2.825, 23.299], [1.746, 2.929, 19.715], [0.151, 7.881, 18.526], [9.222, 9.217, 23.709], [0.911, 9.37, 14.887], [7.438, 5.913, 19.151], [9.225, 0.164, 22.192], [2.655, 4.001, 16.013], [7.472, 6.82, 21.695], [1.702, 2.067, 16.136], [8.234, 4.034, 14.611], [5.582, 1.262, 16.921], [0.0, 1.734, 15.216], [1.945, 6.745, 14.467], [6.211, 6.726, 13.507], [7.526, 2.032, 12.884], [1.06, 1.074, 17.684], [8.632, 3.992, 16.666], [9.975, 10.496, 15.004], [4.154, 1.123, 18.258], [7.129, 9.608, 14.647], [3.864, 4.226, 18.631], [3.183, 1.108, 15.466], [2.894, 8.055, 19.555], [5.812, 0.232, 15.385], [10.478, 7.882, 13.023], [3.134, 6.498, 17.27], [4.075, 10.332, 14.524], [1.131, 7.465, 19.955], [6.802, 9.603, 18.782]]}, "structure_after_r2SCAN": {"cell_angstrom": [10.5, 10.5, 29.0], "elements": "O O Si Si Si Si O Si O O O Si O O O O O O O O Si Si Si Si O O O O O O O Si O O O O O O Si O Si O O O Si Si Si Si O O Si Si Si O O O Si O O O O O O Si Si Si O O O O O O Hf O O O Hf O Hf O O Hf Hf O Hf O O O O Hf O Hf Hf O O O O O O O O O O O O O O O O Hf O O Hf Hf O Hf O O O O Hf Hf Hf O Hf Hf Hf Hf O O O O O O Hf O O O O Hf Hf O O Hf O Ga O O Sm O O Sm Ga O Ga O O O O O O Ga Ga Ga", "tags": "01000011111001110101001001000010001001101101101111101111101100010011000011211122222122212221112211222121211111121222211212121221121122211211212111111111111111111111", "positions_angstrom": [[1.488, 1.186, 7.078], [3.719, 1.332, 10.271], [5.208, 3.607, 6.422], [2.001, 6.512, 8.643], [0.108, 1.765, 7.772], [2.524, 10.424, 6.852], [0.49, 3.68, 11.199], [8.463, 0.908, 12.29], [4.597, 2.522, 12.394], [3.865, 0.046, 12.727], [8.531, 10.446, 13.629], [10.142, 4.735, 8.072], [2.964, 9.984, 8.37], [9.399, 8.554, 10.558], [4.653, 9.543, 10.326], [8.371, 7.122, 12.61], [0.076, 7.246, 5.278], [2.082, 1.927, 12.318], [6.92, 10.474, 6.29], [6.115, 9.107, 12.96], [5.449, 0.636, 6.624], [6.545, 5.991, 6.563], [5.075, 3.923, 11.829], [3.738, 6.014, 6.287], [5.057, 3.62, 8.038], [5.917, 3.761, 10.422], [7.717, 6.801, 5.807], [5.443, 2.107, 5.945], [2.614, 6.814, 5.454], [1.752, 9.341, 5.92], [2.472, 6.863, 10.18], [5.653, 4.68, 9.101], [9.348, 0.839, 7.263], [1.266, 7.563, 7.646], [6.794, 8.345, 10.577], [9.539, 5.99, 7.251], [3.376, 6.123, 7.872], [4.617, 7.437, 11.844], [9.755, 4.664, 10.866], [9.103, 8.836, 6.393], [5.505, 8.81, 11.475], [1.182, 1.386, 10.027], [10.342, 3.314, 7.292], [9.989, 1.407, 12.118], [7.705, 3.721, 13.055], [9.23, 7.217, 6.207], [3.56, 1.38, 11.908], [0.695, 7.98, 14.229], [4.81, 5.862, 9.807], [9.198, 4.429, 9.353], [0.761, 2.123, 11.446], [4.172, 0.146, 9.249], [3.813, 6.324, 10.938], [8.547, 4.321, 11.838], [10.263, 6.166, 11.031], [6.814, 7.998, 15.406], [9.657, 7.477, 11.764], [7.96, 9.428, 8.487], [10.375, 1.471, 9.366], [7.911, 0.19, 10.949], [6.523, 4.466, 5.996], [3.907, 4.44, 5.859], [3.986, 0.092, 6.104], [8.033, 9.274, 10.103], [1.427, 7.761, 6.03], [8.323, 10.082, 7.061], [6.213, 4.456, 12.878], [3.812, 4.974, 11.876], [5.176, 6.732, 6.096], [1.083, 5.178, 8.682], [6.45, 5.825, 8.214], [5.37, 0.556, 8.243], [7.675, 2.2, 19.598], [5.594, 6.202, 17.751], [7.531, 4.348, 21.814], [8.679, 9.68, 16.068], [4.973, 7.712, 16.357], [7.23, 1.0, 17.959], [7.532, 8.129, 23.193], [0.537, 6.882, 21.612], [4.032, 4.353, 21.824], [5.782, 5.464, 22.098], [4.03, 8.131, 23.199], [9.719, 2.873, 19.171], [5.782, 0.22, 22.106], [0.532, 4.352, 21.824], [9.281, 1.583, 23.586], [7.523, 3.957, 18.561], [2.281, 1.587, 23.593], [4.031, 2.883, 23.217], [5.782, 1.585, 23.584], [4.566, 4.608, 16.51], [0.456, 4.516, 19.204], [2.479, 0.425, 19.956], [2.282, 9.28, 23.63], [2.282, 4.032, 23.637], [5.764, 5.695, 20.082], [9.183, 0.494, 19.936], [9.278, 4.028, 23.635], [0.534, 9.606, 21.814], [4.024, 1.634, 21.63], [10.074, 7.122, 15.087], [2.28, 6.837, 23.577], [5.891, 10.228, 20.018], [7.53, 1.63, 21.628], [9.34, 5.541, 19.894], [3.893, 8.861, 15.277], [5.774, 2.59, 19.949], [0.382, 4.37, 17.145], [3.863, 2.552, 19.609], [2.079, 5.686, 19.868], [4.02, 6.882, 21.613], [1.53, 5.997, 16.2], [0.534, 8.13, 23.198], [5.784, 9.276, 23.625], [2.282, 0.226, 22.111], [7.532, 9.602, 21.807], [8.264, 5.925, 17.043], [7.972, 8.11, 18.536], [4.03, 9.607, 21.814], [0.532, 1.296, 19.467], [0.532, 2.883, 23.218], [4.115, 9.884, 19.202], [9.283, 6.833, 23.566], [9.078, 7.718, 16.754], [9.282, 5.463, 22.098], [2.281, 5.47, 22.102], [3.992, 6.175, 19.24], [5.457, 9.243, 17.704], [5.785, 4.029, 23.636], [5.865, 3.122, 16.358], [5.06, 5.986, 15.162], [5.78, 6.836, 23.564], [0.533, 1.635, 21.631], [7.532, 2.881, 23.214], [1.779, 3.012, 19.653], [0.325, 7.178, 17.6], [9.28, 9.273, 23.623], [0.786, 9.499, 14.797], [7.461, 5.939, 18.992], [9.283, 0.22, 22.107], [2.645, 4.152, 15.879], [7.53, 6.876, 21.61], [1.59, 2.325, 16.058], [8.218, 4.207, 14.467], [5.691, 1.372, 16.86], [-0.213, 1.918, 15.266], [1.938, 6.993, 14.542], [6.44, 6.77, 13.504], [7.52, 2.144, 12.739], [1.097, 1.241, 17.598], [8.621, 3.738, 16.566], [9.9, 10.637, 15.034], [4.232, 1.207, 18.074], [7.119, 9.712, 14.704], [3.95, 4.199, 18.474], [2.999, 1.311, 15.29], [3.394, 8.105, 19.115], [5.805, 0.418, 15.26], [10.829, 8.06, 12.685], [3.218, 6.448, 17.126], [4.01, 10.492, 14.551], [1.045, 7.973, 19.573], [7.078, 9.695, 18.622]]}, "notes_on_the_results": {"known_limit": "Where our DFT code holds a lanthanide's 4f shell in the core, it uses pslibrary's PAW files with an added f projector. That projector was set by agreement with VASP, so a repeat in VASP isn't wholly independent. "}, "run_times": ["melt and quench of 2 cells with the learned potential PET-MAD, 64 runs (164 atoms): 2,119 to 5,181 s each on 4 vCPUs (AMD EPYC, Intel Xeon).", "r²SCAN relaxation in our DFT code, 128 runs (164 atoms): 123 to 855 s each on 16 vCPUs (AMD EPYC, Intel Xeon).", "HSE06 single point in our DFT code, 4 runs (164 atoms): 440 to 937 s each on 16 vCPUs (AMD EPYC, Intel Xeon)."]}